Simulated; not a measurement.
{"formula": "BiTaO4", "space_group": "Pnna", "property": "an insulator's quasiparticle gap, as photoemission measures it", "method": {"name": "G₀W₀, starting from the crystal as relaxed in r²SCAN", "program": "dft", "settings": {"start": "r²SCAN"}, "as_run": ["G₀W₀ from r²SCAN, by the DFT code, on the structure that r²SCAN relaxed in the DFT code, with the screening's full dependence on frequency and without spin–orbit coupling or phonons."], "by_quantity": ["band gap, least direct gap: G₀W₀ from r²SCAN"], "in_general": "One step of many-body perturbation theory corrects a starting functional's band edges for screened exchange and correlation. Excitons, phonons and spin–orbit coupling, which usually lower absorption edges, are left out. Started from r²SCAN it averaged 0.1 eV above 24 simple solids' measured gaps, and started from HSE06 0.3, scattering by 0.2. From r²SCAN, shallow filled d levels left gaps too narrow, by 1.4 eV in CuCl and 0.5 in ZnO, probably partly because our basis is incomplete. The DFT code calculates the quasiparticle levels. Our own scripts extrapolate them in plane waves and k-points, interpolate the corrections onto the crystal's denser bands, and for heavy atoms may estimate spin–orbit coupling from its effect in r²SCAN."}, "notes": ["G₀W₀ from r²SCAN, by the DFT code, on the structure that r²SCAN relaxed in the DFT code, with the screening's full dependence on frequency and without spin–orbit coupling or phonons."], "caution": "Some of these results are doubtful; see the notes after them.", "structure": {"cell": {"a": 5.66, "b": 11.8, "c": 4.984}, "sites": [["Bi", "4c", 0.25, 0, 0.2209], ["Ta", "4d", 0.6363, 0.25, 0.25], ["O", "8e", 0.0848, 0.0977, 0.9123], ["O", "8e", 0.1435, 0.6959, 0.0059]], "relaxed_in": "r²SCAN", "starting_structure": "a measured one from the Crystallography Open Database"}, "values": {"band_gap_by_G₀W₀_from_r²SCAN_in_eV": 4.63, "least_direct_gap_by_G₀W₀_from_r²SCAN_in_eV": 4.67, "excess_of_the_least_direct_gap_over_the_band_gap_by_G₀W₀_from_r²SCAN_in_eV": 0.05}, "notes_on_the_results": {"notes": ["Band gap by G₀W₀: 4.63 eV, indirect, from Γ to a point near k = (0.19, 0, 0). At their nearest, the two edges' k-points lie 0.21 Å⁻¹ apart. The least direct gap is 4.67 eV, at Γ. Other k-points, in another valley or along a flat band, lie so near an edge in energy that whether the gap is direct is too close to tell. Taken at face value, the valence band is 0.04 eV lower at the zone-boundary point k = (0, 0.5, 0) than at Γ. Here k is in the reciprocal axes of the conventional cell.", "In r²SCAN, G₀W₀'s two edge states lie 3.54 eV apart. With bare exact exchange in place of r²SCAN's exchange and correlation they would lie 12.4 eV apart, so screening takes back 7.8 eV. The quasiparticles' weights Z are 0.75 at the top and 0.82 at the bottom.", "Convergence: 18 k-points, with the screening and the empty bands cut off at 100 eV, give an unconverged 4.17 eV. Extrapolating the mesh, from 8 and 18 points, changes that by 0.00 eV. Extrapolating the basis, by runs with harder PAW files and cutoffs of up to 260 eV on a coarser mesh, and by a remainder that is fitted to higher cutoffs in small cells, changes it by +0.46 eV. An edge lies between the mesh's points, where the correction is interpolated. The numerical error is about ±0.09 eV, mostly from the basis.", "Spin–orbit coupling narrows r²SCAN's gap by 0.27 eV, and with its effect on each edge G₀W₀ would give about 4.37 eV."], "on_the_method": {"caveats": ["An edge lies between the mesh's points, where the correction is interpolated. The numerical error is about ±0.09 eV, mostly from the basis."], "uncertainty_of_the_calculation": {"band gap": "0.09 eV"}}}, "run_times": {"this_calculation": ["G₀W₀@r²SCAN quasiparticle energies with their ground state, 3 runs (24 atoms): from 2.8 min (2 k-points, 860 bands, 100 eV screening cutoff) to 13 min (8 k-points, 860 bands, 100 eV screening cutoff) on 4 vCPUs (Intel Xeon), summing to 23 min.", "G₀W₀@r²SCAN quasiparticle energies with their ground state, 3 runs (24 atoms): from 5.1 min (2 k-points, 1,750 bands, 165 eV screening cutoff) to 21 min (2 k-points, 3,317 bands, 260 eV screening cutoff) on 16 vCPUs, summing to 38 min.", "r²SCAN single point with band energies (24 atoms, 24 k-points, bands at 7 k-points): 18 s on 4 vCPUs (AMD EPYC).", "r²SCAN+SOC single point with band energies (24 atoms, 24 k-points, with a search for the band edges over many further k-points): 8.2 min on 16 vCPUs (Intel Xeon).", "Together these used 14 vCPU-hours."]}}